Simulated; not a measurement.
{"step": "Al(CH3)2* + RhCl(CO)2* → Al(CH3)2Cl* + Rh(CO)2*", "face": "RhAl(110)", "about": "Part of a network of reactions for the thermal atomic layer deposition of RhAl on itself. The slab was cut from the crystal at rev-vdW-DF2's lattice (a = 2.990 Å), and is 6.4 Å thick, with its lowest 50% of atoms held and Al and Rh outermost. In rev-vdW-DF2 it had the lowest surface energy of 8 endings of 5 low-index faces that aren't polar, each in its smallest cell, at chemical potentials midway between those of the film's equilibria with its two neighbouring solids. In rev-vdW-DF2's tests of this slab with Cl, CO and an adatom, a finer k-mesh than the energies' moved an energy of adsorption by up to 0.04 eV (2.3%), a wider cell (where the site was the same) by 0.009 eV (0.5%), and more held layers by 0.06 eV (3.7%), where the percentages are of those energies' mean size.", "method": "Plane-wave PAW DFT in our DFT code. rev-vdW-DF2 made the structures and vibrations, from starts that learned potentials proposed, and r²SCAN+rVV10, optB88-vdW and RPBE are single points on those structures. optB88-vdW is close kin to rev-vdW-DF2, so their agreement shows little, and RPBE has no dispersion, so it binds large fragments too weakly. A star marks what is adsorbed. Each fragment is alone in its cell on a clean face, where a film that grows is crowded and rough. Energies are electronic, with no zero-point energy unless they say so. The slab is Al32Rh32, with its lowest 32 atoms held, in a cell of 1.01 nm² by 25 Å, with a dipole correction. Its k-mesh is 2×2 shifted for structures and 3×3 for energies, which are extrapolated from a Gaussian smearing of 0.2 eV. Each energy had a search for lower electronic states. rev-vdW-DF2's also tested for a magnet, and the other methods have spin only where it found one. Wavenumbers are with the slab held still, so by the reduced mass the stretch of a bond to one of its atoms is too low, by up to about half where that atom is much the lighter. Reactants and products are each at their lowest found, and apart, from runs that aren't among those timed here. For a metal complex that any cycle doses, a whole silane, H2, O2, O3 and N2O, that is only among the forms in which it lands from the gas. Atoms count as bonded within 1.22 times the sum of their covalent radii plus 0.1 Å, and hollows of different stacking aren't told apart.", "search": "The learned potential PET-MAD began 18 scans and 40 guesses with the bonds half made, and refined the lowest, which it also tried at 24 other places. Another learned potential climbed from 32 copies of the lowest tops. DFT tried 2 of the lowest paths, and a lower one may exist. Moves between sites and conformers are taken to be faster than the step. One calculator jumped between all these structures, which is the likely cause of any warning on its trajectory's energy.", "known_errors": ["Against 15 barriers of small molecules on Ru, Rh, Ir and NiAl, derived from measurements (three are those of functionals that match molecular beams, one of them RPBE), the mean absolute error was 0.41 eV (46% of the mean size) in rev-vdW-DF2, 0.50 (55%) in r²SCAN+rVV10, 0.35 (39%) in optB88-vdW and 0.16 (18%) in RPBE. On average rev-vdW-DF2 put the 7 from the gas 0.56 eV (77%) too low, the 5 splittings on the surface 0.29 eV (31%) too low and the 3 recombinations 0.28 eV (22%) too high. In rev-vdW-DF2, 29 differences between them of over 0.2 eV (0.87 on average) were 58% off, and 86% had the right sign. So rev-vdW-DF2 missed our pass mark (0.2 eV and 25%, with differences under 50% off and 85% right in sign). RPBE met it. Trends between faces are barely tested. No measured case had a halogen, a precursor or a large ligand, or was on Mo or a silicide.", "In all 26 whole reactions that were checked against tabulated enthalpies (of metal halides, carbonyls and RuO₄), all four methods put the way from the gaseous precursor to the film too far uphill, by a mean 1.6 to 1.9 eV a molecule (47% to 57% of the mean size). Their spread doesn't show this error, and how it's shared among the steps is unknown.", "A random 162 steps were searched again on PET-MAD alone, about three times as hard and from another seed. In rev-vdW-DF2 its top was over 0.1 eV lower (about 14% of a typical barrier) in 24, and that much higher in 11. Only 10 of the lower ones were converged saddles that lead to the products, and those were at most 0.5 eV lower.", "As a test of the program alone, VASP made r²SCAN+rVV10 single points on the same structures for 1099 steps of smaller fragments without spin. Its barriers differed from our DFT code's by a mean 0.004 eV (0.6% of their mean size), and by at most 0.03."], "outcome": "The top is a saddle that was converged on DFT's forces, with a negative curvature along its mode. DFT relaxations from its two sides gave the structures before and after it. Those could stop at 0.05 eV/Å, so either may be a shelf and no true minimum.", "top_above_the_reactants_eV": {"rev-vdW-DF2": 0.3, "r²SCAN+rVV10": 0.46, "optB88-vdW": 0.1, "RPBE": 0.13, "range": "0.36 eV, 145% of their mean size (0.36 eV without RPBE)"}, "reaction_energy_eV": {"rev-vdW-DF2": -0.81, "r²SCAN+rVV10": -0.76, "optB88-vdW": -0.88, "RPBE": -0.87, "range": "0.12 eV, 14% of their mean size (0.12 eV without RPBE)", "signs": "agree"}, "rates": {"about": "By transition-state theory, at kT/h over the highest in free energy of the top and the two sides, with no tunnelling, diffusion or count of equivalent paths. Where two fragments meet, a constant is per site, and is to be multiplied by both coverages. The adsorbate's atoms vibrate harmonically on a rigid slab, with imaginary modes and those under 50 cm⁻¹ raised to that, which understates the entropy of what is loosely bound.", "°C": [200, 300, 400], "forward": {"rev-vdW-DF2_zero_point_change_to_the_top_eV": -0.05, "rev-vdW-DF2_prefactor_over_the_top_at_300_°C_per_s": "1.8e+14", "log10_rate_constant_per_s": {"rev-vdW-DF2": [11.5, 12.0, 12.4], "r²SCAN+rVV10": [9.8, 10.6, 11.2], "optB88-vdW": [13.0, 13.1, 13.1], "RPBE": [13.0, 13.1, 13.1], "range": [3.2, 2.5, 1.9], "range_without_RPBE": [3.2, 2.5, 1.9]}}, "backward": {"rev-vdW-DF2_zero_point_change_to_the_top_eV": -0.05, "rev-vdW-DF2_prefactor_over_the_top_at_300_°C_per_s": "3.8e+14", "log10_rate_constant_per_s": {"rev-vdW-DF2": [3.2, 5.2, 6.7], "r²SCAN+rVV10": [2.0, 4.3, 5.9], "optB88-vdW": [4.0, 5.7, 7.0], "RPBE": [4.1, 5.8, 7.0], "range": [2.1, 1.5, 1.1], "range_without_RPBE": [2.0, 1.4, 1.1]}}}, "in_rev-vdW-DF2": {"apart": {"Al(CH3)2*": "Al to 2 Al and 2 Rh; C to 1 Rh", "RhCl(CO)2*": "Rh to 1 Al and 2 Rh; C to 1 Rh (×2); Cl to 1 Al and 1 Rh", "Al(CH3)2Cl*": "Al to 2 Al and 2 Rh; C to 1 Rh; Cl to 1 Al", "Rh(CO)2*": "Rh to 2 Al and 2 Rh; C to 1 Rh (×2)"}, "along_the_path": {"before": {"eV_against_the_top_on_the_structures_mesh": -0.07, "parting_Rh10–Cl15_Å": 2.45, "forming_Al1–Cl15_Å": 4.18, "bonded": "Al to 1 Rh; Rh to 2 Al and 2 Rh; C to 1 Rh; Cl to 1 Rh"}, "top": {"eV_against_the_top_on_the_structures_mesh": 0.0, "parting_Rh10–Cl15_Å": 2.76, "forming_Al1–Cl15_Å": 3.7, "bonded": "Al to 1 Rh; Rh to 2 Al and 2 Rh; C to 1 Rh; Cl to 1 Rh"}, "after": {"eV_against_the_top_on_the_structures_mesh": -0.85, "parting_Rh10–Cl15_Å": 5.14, "forming_Al1–Cl15_Å": 2.41, "bonded": "Al to 1 Al and 1 Rh; Rh to 2 Al and 2 Rh; C to 1 Rh (×2); Cl to 1 Al"}}, "at_the_top": {"bonds_to_the_slab_Å": {"Al1–Rh(s)": [2.48], "Rh10–Al(s)": [2.41, 2.59], "Rh10–Rh(s)": [2.8, 2.99], "C11–Rh(s)": [2.07], "Cl15–Rh(s)": [2.46]}, "own_bonds_Å": {"Al1–C2": 1.97, "Al1–C6": 1.97, "Rh10–C11": 1.98, "C11–O12": 1.18, "Rh10–C13": 1.93, "C13–O14": 1.15, "Rh10–Cl15": 2.76}, "bader_charge_e": -0.63, "bader_charges_e": {"Al1": 2.08, "C2": -0.72, "C6": -0.72, "Rh10": -0.33, "C11": 0.82, "O12": -1.1, "C13": 0.98, "O14": -1.1, "Cl15": -0.53}, "work_function_eV": {"clean": 5.05, "with_it": 5.37}, "d_band_centre_of_the_bonded_atoms_when_clean_eV": -1.61, "largest_move_of_a_slab_atom_Å": 0.15, "wavenumbers_cm-1": "90i 10 32 34 40 53 57 73 79 86 88 102 108 137 150 161 214 215 229 325 340 379 399 420 481 538 559 575 618 655 701 1159 1165 1374 1381 1384 1393 1806 2011 2902 2904 2971 2974 2984 2996", "structure_Å": "Al1 0.00 0.00 2.33; C2 -1.02 -1.36 3.33; H3 -0.37 -1.88 4.06; H4 -1.48 -2.14 2.69; H5 -1.83 -0.88 3.91; C6 1.03 1.31 3.40; H7 0.53 1.55 4.35; H8 2.01 0.85 3.65; H9 1.24 2.25 2.87; Rh10 -5.00 3.79 1.87; C11 -6.61 4.93 2.02; O12 -7.20 5.45 2.90; C13 -3.97 4.58 3.29; O14 -3.32 5.08 4.10; Cl15 -3.32 1.62 2.20; Rh(s) 0.16 -0.03 -0.14; Al(s) -4.04 4.92 -0.03; Al(s) -5.92 2.35 -0.08; Rh(s) -6.74 4.84 -0.04; Rh(s) -3.30 2.38 -0.15"}}, "run_times": ["a search for a fragment's poses with the learned potential PET-MAD (73 atoms): 666 s on 16 vCPUs (Intel Xeon).", "a search for a step's saddles with the learned potential PET-MAD (79 atoms): 992 s on 16 vCPUs (AMD EPYC).", "rev-vdW-DF2 search for a saddle and its ends in our DFT code, with the learned potential PET-MAD choosing the steps (79 atoms): 1,587 s on 16 vCPUs (AMD EPYC).", "rev-vdW-DF2 relaxation of a slab in our DFT code (64 atoms): 21 s on 16 vCPUs (AMD EPYC).", "rev-vdW-DF2 single point on a slab in our DFT code, with a search for lower electronic states, 3 runs (64 to 79 atoms): 12 to 419 s each on 16 vCPUs (AMD EPYC).", "r²SCAN+rVV10 single point on a slab in our DFT code, with a search for lower electronic states, 2 runs (64 to 79 atoms): 72 to 157 s each on 16 vCPUs (AMD EPYC, Intel Xeon).", "optB88-vdW single point on a slab in our DFT code, with a search for lower electronic states, 2 runs (64 to 79 atoms): 21 to 142 s each on 16 vCPUs (AMD EPYC, Intel Xeon).", "RPBE single point on a slab in our DFT code, with a search for lower electronic states, 2 runs (64 to 79 atoms): 18 to 27 s each on 16 vCPUs (AMD EPYC).", "searches for saddles and their ends with a learned potential, and not DFT (79 atoms): 47 s on one shared H100.", "rev-vdW-DF2 force constants of an adsorbate by finite differences in our DFT code, 3 runs (79 atoms): 286 to 663 s each on 16 vCPUs (AMD EPYC, Intel Xeon)."]}